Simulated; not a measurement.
{"material": "amorphous Hf₄₅Al₃₃La₂₂ oxide", "family": "amorphous high-κ oxides", "design": {"base": "Hf", "second": "La", "second_percent": 22, "third": "Al", "third_percent": 33, "fourth": null, "fourth_percent": 0, "nitrogen": 0}, "nominal_atomic_percent": {"Al": 12.11, "Hf": 16.51, "La": 8.07, "O": 63.3}, "method": "One cell of this glass, which learned potentials quenched from the melt and DFT then relaxed. One cell's values scatter about the glass's. Springs kept the hot anions from pairing. So fast a quench leaves more disorder than a real glass has, and the composition may really crystallise or unmix. VASP then calculated the cells in r²SCAN+rVV10 at one k-point, without spin. A cell counts as relaxed if no force is over 0.15 eV/Å. A learned potential proposes how the ions follow a strain or a field, and directions in which it slides are pinned. That can leave one cell's modulus a fifth too high. The moduli are Voigt's averages, an upper bound. Neighbours are counted within 1.32 times the cation's usual distance to its three nearest anions, and their means are over the cations. The mean bond length averages each kind of bond's median. The formation energy is from the elements' crystals and molecules, whose runs had their own cutoff and k-meshes, with no correction. The electrons' responses are plain r²SCAN's. The spectrum is of independent electrons on a finer mesh, with the empty bands raised by HSE06's shift. Tauc's line is fitted where α is 30,000 to 200,000 per cm, and no gap is given where it ends well below the cells' lowest transitions. The index is at 633 nm, from ε∞ in a finite field, with that spectrum's dispersion.", "check_against_measurements": {"summary": "Against measurements on dense films and bulk glasses of oxides and oxynitrides, this method's mean error, and its root-mean-square error in a change, were: density 1% low and 5% (45 cases); Young's modulus 18% low and 21% (29 cases); index 1% high and 3% (34 cases); dielectric constant κ 3% low and 37% (76 cases); Tauc gap 13% low and 23% (31 cases, and 1 with no value). Over amorphous materials of all sorts, they were 1% high and 2% for 50 bond lengths, and 1% high and 13% for 53 coordination numbers. No formation energy or thermal conductivity was compared.", "properties": {"density": {"bar": "met", "least_change_taken_as_resolved": "12%"}, "Young's modulus": {"bar": "missed, with an error in a change of 21% (23% among films), against a bar of 11% and 64% for predicting no change", "least_change_taken_as_resolved": "26%"}, "refractive index": {"bar": "missed, with an error in a change of 4.1% among films, against a bar of 3.5% and 19% for predicting no change", "least_change_taken_as_resolved": "7%"}, "dielectric constant κ": {"bar": "missed, with an error in a change of 37% (45% among films), against a bar of 15% and 90% for predicting no change", "least_change_taken_as_resolved": "57%"}, "Tauc gap": {"bar": "missed, with an error in a change of 23%, against a bar of 9% and 39% for predicting no change", "least_change_taken_as_resolved": "26%"}, "mean bond length": {"bar": "missed, with an error in a change of 2.7% among films, against a bar of 2% and 22% for predicting no change", "least_change_taken_as_resolved": "4%"}, "mean coordination number": {"bar": "missed, with an error in a change of 13% (15% among films), against a bar of 10% and 69% for predicting no change", "least_change_taken_as_resolved": "17%"}}}, "atoms_in_the_cell": {"Al": 12, "Hf": 16, "La": 8, "O": 62}, "density_g_per_cm3": 6.842, "youngs_modulus_gpa": 117.486, "mean_coordination": 5.75, "mean_bond_length_angstrom": 2.13, "formation_energy_ev_per_atom": -3.584, "bulk_modulus_gpa": 113.96, "shear_modulus_gpa": 44.228, "failures": [], "structure_from_the_learned_potential": {"cubic_cell_side_angstrom": 10.868, "positions_angstrom": {"Al": [[9.025, 4.395, 6.908], [9.76, 8.004, 3.009], [0.101, 6.26, 0.438], [1.922, 4.783, 3.716], [7.078, 6.453, 4.347], [2.079, 1.929, 5.373], [10.22, 1.512, 8.044], [2.315, 0.657, 1.627], [4.696, 7.711, 0.369], [8.513, 6.643, 9.371], [9.749, 10.634, 10.682], [7.586, 8.633, 0.679]], "Hf": [[2.919, 5.251, 0.239], [2.068, 0.147, 9.588], [7.814, 1.95, 5.536], [5.021, 2.377, 10.553], [4.899, 10.112, 5.252], [7.868, 2.833, 9.115], [3.951, 8.115, 7.884], [9.113, 7.498, 6.483], [0.839, 8.078, 8.934], [4.854, 10.42, 1.923], [7.823, 9.505, 4.182], [4.005, 7.363, 3.926], [1.838, 8.523, 1.793], [6.147, 4.984, 7.442], [10.475, 0.592, 3.334], [9.695, 4.397, 3.497]], "La": [[1.448, 9.45, 5.414], [4.701, 3.676, 3.766], [10.662, 3.03, 0.356], [4.519, 1.91, 7.363], [7.515, 1.663, 2.026], [1.294, 4.65, 7.806], [6.887, 5.185, 1.127], [7.3, 10.156, 8.136]], "O": [[9.983, 3.297, 8.143], [3.201, 5.641, 4.527], [2.343, 2.902, 6.816], [0.996, 4.851, 10.288], [8.068, 5.077, 8.676], [3.904, 9.552, 3.527], [5.926, 0.739, 0.711], [7.974, 5.337, 3.211], [6.863, 2.749, 3.95], [3.583, 8.414, 5.742], [10.153, 2.588, 2.732], [2.311, 3.091, 4.099], [6.22, 0.769, 6.0], [10.805, 8.425, 7.134], [9.476, 1.244, 9.672], [9.652, 0.408, 1.433], [0.352, 5.378, 4.087], [10.155, 9.451, 3.961], [8.148, 3.236, 0.194], [8.753, 7.406, 4.389], [5.558, 5.98, 3.465], [10.158, 5.755, 6.911], [1.724, 7.198, 0.074], [10.805, 7.619, 1.706], [7.686, 7.03, 10.848], [2.196, 6.797, 8.195], [3.821, 1.056, 9.475], [5.002, 6.493, 7.616], [5.569, 3.321, 1.414], [2.998, 10.048, 0.776], [6.229, 10.645, 3.456], [1.442, 1.367, 0.318], [10.051, 5.053, 1.406], [6.154, 8.212, 4.559], [3.417, 3.58, 10.249], [8.887, 0.973, 7.076], [5.078, 3.857, 6.223], [8.293, 8.695, 2.278], [4.826, 5.984, 0.168], [2.385, 4.754, 2.008], [8.59, 0.624, 4.124], [0.693, 0.901, 5.032], [4.457, 8.451, 9.723], [7.529, 3.303, 7.085], [0.368, 9.75, 10.187], [10.207, 6.885, 9.786], [1.852, 7.92, 3.679], [3.634, 7.553, 1.835], [5.163, 9.674, 7.26], [3.778, 1.288, 2.251], [5.89, 8.771, 1.114], [0.982, 1.032, 8.239], [8.307, 9.701, 10.394], [1.266, 10.505, 2.6], [9.298, 3.527, 5.324], [7.497, 5.863, 6.047], [8.094, 7.781, 8.144], [5.901, 3.749, 9.212], [2.269, 9.434, 8.278], [6.519, 1.388, 9.077], [8.201, 9.33, 6.092], [3.384, 0.615, 5.573]]}}, "structure_relaxed_by_dft": {"cubic_cell_side_angstrom": 10.864, "positions_angstrom": {"Al": [[8.998, 4.409, 6.899], [9.763, 7.984, 3.009], [0.11, 6.248, 0.434], [1.916, 4.801, 3.717], [7.072, 6.448, 4.35], [2.075, 1.931, 5.362], [10.23, 1.508, 8.038], [2.325, 0.667, 1.645], [4.693, 7.71, 0.363], [8.513, 6.63, 9.364], [9.741, 10.627, 10.679], [7.589, 8.616, 0.672]], "Hf": [[2.917, 5.247, 0.229], [2.078, 0.137, 9.614], [7.824, 1.95, 5.531], [5.028, 2.371, 10.541], [4.902, 10.117, 5.248], [7.883, 2.814, 9.094], [3.936, 8.111, 7.876], [9.1, 7.499, 6.481], [0.833, 8.081, 8.929], [4.855, 10.402, 1.918], [7.826, 9.497, 4.168], [4.006, 7.37, 3.917], [1.831, 8.532, 1.784], [6.139, 4.974, 7.451], [10.472, 0.587, 3.327], [9.698, 4.398, 3.492]], "La": [[1.443, 9.448, 5.414], [4.693, 3.672, 3.759], [10.646, 3.015, 0.367], [4.521, 1.897, 7.357], [7.5, 1.652, 2.029], [1.28, 4.646, 7.792], [6.884, 5.171, 1.139], [7.287, 10.147, 8.124]], "O": [[9.965, 3.288, 8.134], [3.204, 5.649, 4.52], [2.331, 2.895, 6.81], [0.986, 4.843, 10.292], [8.067, 5.063, 8.666], [3.899, 9.557, 3.534], [5.919, 0.733, 0.706], [7.976, 5.341, 3.219], [6.868, 2.756, 3.95], [3.59, 8.413, 5.74], [10.162, 2.584, 2.741], [2.291, 3.1, 4.088], [6.216, 0.77, 5.98], [10.802, 8.42, 7.128], [9.48, 1.236, 9.665], [9.643, 0.42, 1.429], [0.347, 5.396, 4.102], [10.15, 9.443, 3.95], [8.133, 3.219, 0.189], [8.747, 7.406, 4.389], [5.559, 5.979, 3.444], [10.143, 5.757, 6.916], [1.736, 7.189, 0.069], [10.809, 7.603, 1.704], [7.677, 7.014, 10.839], [2.194, 6.793, 8.193], [3.818, 1.059, 9.471], [5.006, 6.497, 7.636], [5.565, 3.315, 1.415], [2.996, 10.064, 0.766], [6.235, 10.631, 3.435], [1.443, 1.372, 0.338], [10.053, 5.051, 1.425], [6.154, 8.197, 4.552], [3.419, 3.572, 10.248], [8.878, 0.977, 7.09], [5.076, 3.85, 6.222], [8.299, 8.685, 2.269], [4.822, 5.985, 0.178], [2.378, 4.786, 2.012], [8.592, 0.622, 4.125], [0.686, 0.907, 5.03], [4.439, 8.454, 9.719], [7.516, 3.3, 7.074], [0.37, 9.736, 10.213], [10.203, 6.88, 9.785], [1.855, 7.927, 3.672], [3.644, 7.591, 1.832], [5.153, 9.683, 7.257], [3.796, 1.285, 2.267], [5.895, 8.766, 1.103], [0.989, 1.025, 8.264], [8.301, 9.69, 10.382], [1.272, 10.496, 2.601], [9.294, 3.529, 5.322], [7.497, 5.857, 6.052], [8.085, 7.774, 8.145], [5.888, 3.734, 9.184], [2.265, 9.428, 8.283], [6.516, 1.378, 9.065], [8.198, 9.328, 6.083], [3.386, 0.633, 5.558]]}}, "run_times": ["melt and quench on the learned potential PET-MAD-S 1.6 (with VASP's single points, to correct its pressure), 6 runs (98 to 101 atoms): 5,549 to 7,943 s each on 4 vCPUs (AMD EPYC).", "r²SCAN+rVV10 relaxation in VASP, 6 runs (98 to 101 atoms): 425 to 857 s each on 16 vCPUs (AMD EPYC, Intel Xeon).", "r²SCAN response to a field in VASP, 4 runs (98 to 101 atoms): 1,602 to 2,113 s each on 16 vCPUs (AMD EPYC, Intel Xeon).", "r²SCAN+rVV10 force constants in VASP, 4 runs (98 to 101 atoms): 799 to 1,215 s each on 16 vCPUs (AMD EPYC, Intel Xeon).", "r²SCAN+rVV10 elastic constants in VASP, 6 runs (98 to 101 atoms): 1,181 to 2,181 s each on 16 vCPUs (AMD EPYC, Intel Xeon).", "HSE06 levels in VASP, 4 runs (98 to 101 atoms): 300 to 392 s each on 16 vCPUs (AMD EPYC).", "r²SCAN optical spectrum in VASP, 4 runs (98 to 101 atoms): 671 to 1,626 s each on 16 vCPUs (AMD EPYC, Intel Xeon)."]}